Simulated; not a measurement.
{"formula": "La2ScPt4Ge3", "space_group": "P-4m2", "property": "optical response and colour of a metal", "method": {"name": "r²SCAN", "program": "dft", "known_error": "In our tests on 21 metals, its reflectance near 633 nm missed the measured one by 4 percentage points in the median, but by 19 to 28 in copper, TiN and AuAl₂, and in an earlier test by 38 in VN."}, "notes": ["The spectrum is that of independent particles, without local fields or spin–orbit coupling. The free electrons' damping isn't calculated, but taken as 0.1 eV. The transitions between bands are smeared by 0.1 eV, and their lifetimes, which would smooth peaks and dips, are left out.", "A reflectance is a flat surface's at normal incidence, and the colour is that of its mirror reflection in daylight. They and ε are means over polarisations. The film is free-standing and has that mean ε, and the sunlight is AM1.5G. The sphere is far smaller than the wavelength, and a value for a range is a mean over photon energy. The dip is the lowest clear local minimum from 390 to 750 nm, and its place is only rough.", "r²SCAN misplaces the f levels of La, so the transitions from or to them are unreliable.", "The lowest plasmon is taken as the first energy at which ε₁ rises through zero with an ε₂ under 2, or under 5 if that zero is sharp. The strongest peak of energy loss can lie far higher. Over 8 eV ε₁ often grazes zero, so the plasmon can be many eV wide, and another zero could have counted. Its energy hasn't been tested against measurement."], "values": {"unscreened_plasma_energy_of_free_electrons_eV": 3.36, "least_unscreened_plasma_energy_over_polarisations_eV": 2.83, "polarisation_of_plasmon_and_onset": "across c", "lowest_plasmon_eV": 13.75, "interband_onset_eV": null, "reflectance_percent": {"450 nm": 45, "550 nm": 40, "633 nm": 42, "650 nm": 41}, "permittivity_at_633_nm": {"ε1": 3.8, "ε2": 12}, "dip_in_reflectance": {"wavelength_nm": 400, "reflectance_percent": 37}, "interband_ε2": {"0.5 eV": 56, "0.75 eV": 41, "1 eV": 24, "1.25 eV": 19, "1.5 eV": 14, "2 eV": 12, "3 eV": 10, "5 eV": 8.5}, "colour_CIELAB": {"L*": 70, "a*": 3, "b*": -3, "C*": 4}, "sunlight_absorbed_by_an_opaque_piece_percent": 49, "daylight_through_a_10_nm_film_percent": 36, "width_of_hyperbolic_range_eV": 0.0, "absorption_of_a_small_sphere_in_water_um2_per_um3": {"400 to 700 nm": 16, "700 to 1350 nm": 8.8}, "mean_interband_ε2_from_800_to_2500_nm": 29}, "structure": {"cell": {"a": 4.332, "c": 10.711}, "sites": [["La", "2g", 0, 0.5, 0.2642], ["Sc", "1a", 0, 0, 0], ["Pt", "1c", 0.5, 0.5, 0.5], ["Pt", "1d", 0, 0, 0.5], ["Pt", "2g", 0, 0.5, 0.8569], ["Ge", "1b", 0.5, 0.5, 0], ["Ge", "2g", 0, 0.5, 0.6255]], "relaxed_in": "r²SCAN", "starting_structure": "a calculated one from the Alexandria database"}, "ground_state": {"method": "r²SCAN", "program": "dft", "energy_above_hull_meV_per_atom": 76, "magnetic_order": "none"}, "notes_on_the_results": {"notes": ["The free electrons' plasma energy is 3.36 eV (3.6 across c and 2.8 along c). The plasmon is given for light polarised across c, where the crystal conducts best. That polarisation's ε₁ first rises through zero at 1.55 eV, but with an ε₂ of 9.7 that is too damped to count as a plasmon. The lowest zero that is sharp, or has little loss, is the plasmon at 13.75 eV.", "Up to 8 eV, the mean ε₂ of the transitions between bands has local peaks of 14 at 2.6 eV and 13 at 4.0 eV. For light polarised across c, the ε₂ of the transitions between bands is already over 1 at 0.3 eV, the lowest energy that is looked at, so no onset is given. A clear window, in which it stays under 1 just above the plasmon, is looked for only where the plasmon lies under 5 eV.", "At 633 nm, by axis, ε is 6.8 + 10i across c and −2.4 + 14i along c. Depending on the polarisation, it reflects 37% across c and 52% along c, a contrast of 15 points.", "The absorption of a small sphere of it in water has no strong, clear peak between 0.5 and 5 eV, but rises to 52 μm² per μm³ by 5 eV. The sphere's plasmon needs ε₁ near −3.5 and a small ε₂.", "From 1.55 eV to 2.25 eV, ε₁ is negative for one polarisation and positive for another, and that is the widest of several such stretches. But to count as hyperbolic it has to be larger in size than ε₂ in both, and no such range is 0.05 eV wide. Within that stretch it comes nearest at 1.67 eV, where ε is 2.7 + 8.6i across c and −5.5 + 18i along c."]}, "run_times": {"this_property": ["r²SCAN single point with independent-particle optics (10 atoms, 294 k-points, 147-point k-mesh for the optics, 183 bands, k·p interpolation between the k-points): 3.3 min on 4 vCPUs (Intel Xeon)."]}}